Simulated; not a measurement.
{"formula": "Ti5WRh4", "space_group": "P4/mmm", "property": "optical response and colour of a metal", "method": {"name": "r²SCAN", "program": "dft", "known_error": "In our tests on 21 metals, its reflectance near 633 nm missed the measured one by 4 percentage points in the median, but by 19 to 28 in copper, TiN and AuAl₂, and in an earlier test by 38 in VN."}, "notes": ["The spectrum is that of independent particles, without local fields or spin–orbit coupling. The free electrons' damping isn't calculated, but taken as 0.1 eV. The transitions between bands are smeared by 0.1 eV, and their lifetimes, which would smooth peaks and dips, are left out.", "A reflectance is a flat surface's at normal incidence, and the colour is that of its mirror reflection in daylight. They and ε are means over polarisations. The film is free-standing and has that mean ε, and the sunlight is AM1.5G. The sphere is far smaller than the wavelength, and a value for a range is a mean over photon energy. The dip is the lowest clear local minimum from 390 to 750 nm, and its place is only rough.", "The lowest plasmon is taken as the first energy at which ε₁ rises through zero with an ε₂ under 2, or under 5 if that zero is sharp. The strongest peak of energy loss can lie far higher. Over 8 eV ε₁ often grazes zero, so the plasmon can be many eV wide, and another zero could have counted. Its energy hasn't been tested against measurement."], "values": {"unscreened_plasma_energy_of_free_electrons_eV": 4.28, "least_unscreened_plasma_energy_over_polarisations_eV": 2.21, "polarisation_of_plasmon_and_onset": "across c", "lowest_plasmon_eV": 11.63, "interband_onset_eV": null, "reflectance_percent": {"450 nm": 46, "550 nm": 50, "633 nm": 53, "650 nm": 54}, "permittivity_at_633_nm": {"ε1": 0.1, "ε2": 20}, "dip_in_reflectance": {"wavelength_nm": 460, "reflectance_percent": 46}, "interband_ε2": {"0.5 eV": 63, "0.75 eV": 49, "1 eV": 37, "1.25 eV": 35, "1.5 eV": 28, "2 eV": 19, "3 eV": 18, "5 eV": 13}, "colour_CIELAB": {"L*": 76, "a*": 0, "b*": 4, "C*": 4}, "sunlight_absorbed_by_an_opaque_piece_percent": 41, "daylight_through_a_10_nm_film_percent": 23, "width_of_hyperbolic_range_eV": 0.0, "absorption_of_a_small_sphere_in_water_um2_per_um3": {"400 to 700 nm": 12, "700 to 1350 nm": 4.8}, "mean_interband_ε2_from_800_to_2500_nm": 40}, "structure": {"cell": {"a": 3.131, "c": 15.263}, "sites": [["Ti", "1a", 0, 0, 0], ["Ti", "2g", 0, 0, 0.1978], ["Ti", "2g", 0, 0, 0.4], ["W", "1d", 0.5, 0.5, 0.5], ["Rh", "2h", 0.5, 0.5, 0.0982], ["Rh", "2h", 0.5, 0.5, 0.2925]], "relaxed_in": "r²SCAN", "starting_structure": "a calculated one from the Alexandria database"}, "ground_state": {"method": "r²SCAN", "program": "dft", "energy_above_hull_meV_per_atom": 31, "magnetic_order": "none"}, "notes_on_the_results": {"notes": ["The free electrons' plasma energy is 4.28 eV (5.0 across c and 2.2 along c). The plasmon is given for light polarised across c, where the crystal conducts best. That polarisation's ε₁ first rises through zero at 1.87 eV, but with an ε₂ of 18 that is too damped to count as a plasmon. The lowest zero that is sharp, or has little loss, is the plasmon at 11.63 eV.", "Up to 8 eV, the mean ε₂ of the transitions between bands has a local peak of 24 at 3.8 eV. For light polarised across c, the ε₂ of the transitions between bands is already over 1 at 0.3 eV, the lowest energy that is looked at, so no onset is given. A clear window, in which it stays under 1 just above the plasmon, is looked for only where the plasmon lies under 5 eV.", "At 633 nm, by axis, ε is 1.8 + 18i across c and −3.3 + 23i along c. Depending on the polarisation, it reflects 50% across c and 59% along c, a contrast of 9 points.", "The absorption of a small sphere of it in water has no strong, clear peak between 0.5 and 5 eV, but rises to 39 μm² per μm³ by 5 eV. The sphere's plasmon needs ε₁ near −3.5 and a small ε₂.", "From 0.84 eV to 1.40 eV, ε₁ is negative for one polarisation and positive for another, and that is the widest of several such stretches. But to count as hyperbolic it has to be larger in size than ε₂ in both, and no such range is 0.05 eV wide. Within that stretch it comes nearest at 1.08 eV, where ε is −12 + 34i across c and 9.2 + 45i along c."]}, "run_times": {"this_property": ["r²SCAN single point with independent-particle optics (10 atoms, 392 k-points, 171 bands, k·p interpolation between the k-points): 3.5 min on 4 vCPUs (AMD EPYC)."]}}